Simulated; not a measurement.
{"formula": "PuPdPb", "space_group": "P6_3/mmc", "property": "magnetic ground state among collinear orders", "method": {"name": "r²SCAN", "program": "dft", "known_error": "On compounds of Ce, Yb and the actinides in our tests, it told rightly whether a magnet has a net moment or is an antiferromagnet in 29 of 41, and gave moments to 30 of 43 that have no magnetic order."}, "notes": ["The moments are spins alone, and a site's is that within a sphere whose radius is about 0.4 of its atom's shortest bond.", "The values with spin–orbit coupling rest on a further run, with no atom moved and the spins started along c. All the others leave it out. A small change in an actinide's spin doesn't show that the coupling matters little.", "A partly filled 5f shell has several states in r²SCAN, and a calculation can end in one that is up to 0.1 eV per atom above the lowest, with another gap and another ranking of the magnetic orders. In our tests, r²SCAN's volumes for metals with moments on plutonium ran from 6% too small to 10% too large.", "The moments on plutonium are the spins alone, without the orbital moment, which opposes the spin and is usually as large or larger. The real moments on plutonium, and their order, may be quite different, and in many such metals they vanish. With five 5f electrons plutonium's real moment is about 1 μB at most, and with six it is zero, so a larger spin here doesn't mean a larger real moment.", "DFT can miss strong correlation in the 5f bands of plutonium, so the real states at the Fermi level may be quite different.", "r²SCAN can give a metal moments that are too large, or that the real one lacks, and can choose the wrong order."], "caution": "Some of these results are doubtful; see the notes after them.", "structure": {"cell": {"a": 5.014, "c": 6.202}, "sites": [["Pu", "2a", 0, 0, 0], ["Pd", "2c", "1/3", "2/3", 0.25], ["Pb", "2d", "1/3", "2/3", 0.75]], "relaxed_in": "r²SCAN", "starting_structure": "a calculated one from the Alexandria database"}, "values": {"magnetic_order": "antiferromagnetic", "kind_of_order_is_decided_in_this_method": true, "net_moment_μB_per_formula_unit": 0.0, "site_moments_μB": {"Pu": [5.21, -5.21]}, "with_spin_orbit": {"sizes_of_spin_moments_μB": {"Pu": 4.98}}, "without_it_on_the_same_k_points": {"sizes_of_spin_moments_μB": {"Pu": 5.21}}, "list_of_orders": [{"order": "the ground state's order (spins opposed in none of the Pu–Pu pairs at 3.08 Å and 2/3 at 5.02 Å)", "energy_meV_per_magnetic_atom": -16.4}, {"order": "spins opposed in none of the Pu–Pu pairs at 3.08 Å and 1/3 at 5.02 Å", "energy_meV_per_magnetic_atom": -15.0}, {"order": "parallel spins", "energy_meV_per_magnetic_atom": 0}, {"order": "spins opposed in all of the Pu–Pu pairs at 3.08 Å and 2/3 at 5.02 Å", "energy_meV_per_magnetic_atom": 151}]}, "ground_state": {"method": "r²SCAN", "program": "dft", "energy_above_hull_meV_per_atom": 3}, "notes_on_the_results": {"notes": ["By their coarse meshes of k-points, the list's energies can be several meV off.", "Spins are parallel out to 3.10 Å, and opposed in 2/3 of the Pu–Pu pairs at 5.01 Å and in 2/3 at 5.90 Å. The spins form alternating (100) layers, 4.3 Å apart.", "This is the lowest state found from seven collinear starts. The list's distances and energies, per Pu, are from rougher runs with fewer k-points, on the structure relaxed from parallel spins. With the two compared states relaxed and with the full k-points, this state lies 19.9 meV per Pu below parallel spins. The list leaves out further states, from +169 up.", "In its magnetic order, a distortion strains the crystal by up to 0.6%, which is averaged out in the structure that is given."]}}